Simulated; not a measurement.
{"formula": "BiIn2GaS6", "space_group": "P2_1/m", "property": "self-trapping of a carrier as a small polaron", "of": {"carrier": "electron"}, "method": {"name": "r²SCAN+rVV10 supercell at one k-point, searched from several distortions in PBEsol, with the carrier's self-interaction avoided by taking its energy from an orbital of the distorted, neutral cell and its forces from a run with a twentieth of it, and corrected for the cell's size", "program": "VASP 6.6.1, with our DFT code for the permittivities, and pydefect 0.10.1 for the correction", "known_error": "In 34 cases in oxides and halides, of which only three were free holes, it agreed with measurement on whether a carrier traps itself."}, "notes": ["A starting distortion around a single atom was calculated for In and Bi, and for no other element.", "Only a few of the crystal's bonds and sites were distorted, so a trap elsewhere isn't ruled out.", "The values leave out spin–orbit coupling.", "The remaining notes are on the crystal's structure and ground state.", "Without spin–orbit coupling, the gap in r²SCAN+rVV10 of a compound of Pb, Bi or Po can be far wider than the real one, as it is in PbTe and Bi₂Te₃.", "With spin–orbit coupling a gap in r²SCAN+rVV10 is usually too narrow, so it needn't be nearer the real one than the gap without."], "values": {"trapping_energy_eV": 0.0}, "structure": {"cell": {"a": 11.186, "b": 3.8, "c": 12.283, "beta": 116.81}, "sites": [["Bi", "2e", 0.0936, 0.25, 0.388], ["In", "2e", 0.2401, 0.25, 0.7764], ["In", "2e", 0.4498, 0.25, 0.3563], ["Ga", "2e", 0.6666, 0.25, 0.9058], ["S", "2e", 0.0109, 0.25, 0.7803], ["S", "2e", 0.2381, 0.25, 0.1309], ["S", "2e", 0.4584, 0.25, 0.7336], ["S", "2e", 0.6418, 0.25, 0.0769], ["S", "2e", 0.656, 0.25, 0.5688], ["S", "2e", 0.8593, 0.25, 0.396]], "relaxed_in": "r²SCAN+rVV10", "starting_structure": "a calculated one from the Materials Project"}, "ground_state": {"method": "r²SCAN+rVV10", "program": "our DFT code", "energy_above_hull_meV_per_atom": 0, "magnetic_order": "none"}, "notes_on_the_results": {"notes": ["The supercell has 60 atoms, and its images lie 11.2 Å apart. In that cell, at one mean-value k-point, away from Γ, VASP relaxed six starting distortions with PBEsol, and then with r²SCAN+rVV10 the lowest that stayed localised and the likeliest that didn't. In r²SCAN+rVV10, at that k-point, the undistorted cell's lowest empty orbital is 37% on S, 36% on In, 19% on Bi and 8% on Ga, counting only what lies within spheres about the atoms, which would miss much of it if it is s-like.", "No self-trapped electron was found. Held on a pair of Bi that were 3.80 Å apart, it costs 0.19 eV more than a free electron at the conduction-band bottom, and is on the verge of spreading out. So the trapping energy is given as 0. A large polaron, wider than the cell, isn't ruled out."]}, "run_times": {"this_property": ["Our DFT code, r²SCAN single point, 2 runs (20 atoms): 8 s (24 k-points) and 22 s (84 k-points) on 4 vCPUs (AMD EPYC 9R45).", "Our DFT code, r²SCAN single point with band energies, 4 runs (20 atoms, 24 k-points): from 17 s (bands at 45 k-points) to 27 s (bands at 57 k-points) on 4 vCPUs, summing to 85 s.", "Our DFT code, r²SCAN DFPT Γ-point phonons, permittivity and Born charges with their ground state (20 atoms, 40 k-points, further k-points of its own for the field's response): 2.2 min on 16 vCPUs (Intel Xeon).", "pydefect, finite-size charge corrections, 3 runs: 3 to 6 s each on 4 vCPUs, summing to 12 s."]}}